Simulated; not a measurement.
{"material": "amorphous Hf₅₈Al₂₅Ta₁₇ oxide", "nominal_atomic_percent": {"Al": 8.45, "Hf": 19.59, "O": 66.22, "Ta": 5.74}, "how_its_cells_were_made": "The learned potential PET-MAD-S 1.6 cooled 6 melts of about 99 atoms (starting temperature 4200 to 4500 K) at 92 to 99 K/ps, with its pressure corrected to DFT's, to 45% of their starting temperature, and then to 300 K in a few ps. VASP, in r²SCAN+rVV10 without spin, then relaxed each glass's atoms and volume at 0 K. Springs kept the hot anions from pairing. So fast a quench leaves more disorder than a real glass has, and the composition may really crystallise or unmix.", "cell": "Number 2 of 6. One cell's values scatter about the glass's.", "atoms_in_the_cell": {"Al": 9, "Hf": 20, "O": 66, "Ta": 5}, "structure": {"method": "A learned potential's quench, last relaxed in r²SCAN+rVV10 by our DFT code.", "cubic_cell_side_angstrom": 10.759, "positions_angstrom": {"Al": [[5.25, 8.11, 5.28], [3.35, 10.6, 4.41], [2.43, 6.84, 3.32], [2.17, 2.26, 6.52], [7.64, 9.51, 9.2], [10.1, 1.15, 5.72], [4.72, 2.34, 10.06], [6.31, 3.85, 0.99], [0.35, 5.64, 10.06]], "Hf": [[3.59, 5.68, 0.47], [10.22, 6.72, 4.48], [7.13, 1.82, 7.64], [10.55, 7.98, 8.18], [1.54, 2.88, 9.5], [1.22, 4.88, 6.26], [8.42, 9.41, 5.88], [0.91, 8.21, 0.77], [2.74, 8.32, 6.49], [7.05, 0.89, 0.41], [6.33, 1.34, 3.88], [3.38, 0.49, 1.45], [8.48, 5.57, 7.16], [0.51, 9.88, 3.89], [8.44, 9.62, 2.42], [9.91, 2.44, 2.53], [4.39, 0.48, 7.12], [8.6, 3.62, 9.96], [1.94, 10.37, 9.07], [8.46, 5.95, 1.44]], "O": [[2.55, 1.22, 7.95], [6.87, 0.29, 8.88], [4.67, 0.5, 3.37], [0.49, 1.08, 9.36], [0.85, 7.85, 3.26], [8.83, 9.1, 8.02], [2.16, 9.96, 0.28], [3.24, 1.17, 5.61], [1.38, 6.78, 6.88], [1.34, 5.72, 4.37], [8.42, 2.86, 4.04], [9.45, 7.44, 6.3], [0.03, 9.42, 9.89], [4.12, 6.38, 9.4], [10.45, 9.67, 1.72], [1.9, 4.72, 10.51], [10.38, 10.14, 5.75], [7.77, 7.83, 1.65], [1.24, 9.22, 7.62], [10.42, 1.03, 3.94], [2.01, 9.58, 5.16], [7.68, 10.54, 4.17], [8.57, 0.89, 6.6], [8.98, 5.68, 3.4], [9.07, 3.8, 1.24], [10.3, 6.47, 0.75], [7.4, 5.1, 10.71], [0.44, 2.35, 6.27], [5.2, 6.76, 1.03], [2.44, 7.14, 1.45], [0.69, 3.65, 2.92], [3.69, 9.57, 8.14], [2.16, 10.7, 3.02], [4.65, 3.92, 0.32], [2.07, 3.74, 7.76], [3.3, 5.25, 2.66], [6.28, 8.49, 9.55], [5.04, 0.82, 0.23], [7.28, 5.46, 5.55], [5.04, 2.08, 8.29], [10.06, 5.03, 5.9], [6.59, 10.12, 1.77], [8.77, 0.84, 1.72], [4.42, 9.68, 5.6], [0.37, 1.58, 1.11], [2.58, 3.61, 5.28], [3.46, 7.49, 4.6], [6.64, 2.73, 10.22], [4.14, 9.31, 1.75], [9.77, 6.12, 8.72], [6.56, 2.28, 1.98], [9.3, 8.59, 4.02], [4.53, 7.27, 6.78], [3.17, 2.38, 2.43], [6.7, 4.97, 2.36], [6.72, 8.49, 6.28], [10.54, 3.93, 9.64], [5.92, 7.93, 3.66], [8.4, 9.95, 10.74], [2.97, 1.9, 10.47], [8.14, 3.64, 7.89], [5.8, 3.28, 4.42], [6.05, 1.17, 6.06], [1.13, 7.23, 9.71], [6.81, 6.06, 8.17], [8.85, 1.61, 10.05]], "Ta": [[5.45, 7.22, 8.45], [7.25, 4.34, 4.07], [10.14, 0.34, 0.07], [5.67, 8.33, 1.89], [2.46, 3.73, 3.37]]}}, "density": {"method": "The volume that VASP's r²SCAN+rVV10 gave after the learned potential's quench.", "known_error": "It was 4% from the measured density (root mean square) in 45 oxide glasses and dense films.", "g_per_cm3": 7.7}, "thermal_conductivity": {"method": "Calculated by the harmonic theory of Allen and Feldman, in r²SCAN+rVV10 without spin, by our plane-wave PAW DFT code. That relaxed the cell's atoms again at its volume, to 0.003 eV/Å, and found its force constants by perturbation theory, at 500 eV and Γ. They were interpolated to 4×4×4 wavevectors, with the long-ranged forces of the Born charges. A mode's diffusivity sums its couplings to the others by the heat flux, and we gave that sum's delta function a Gaussian's standard deviation of 1.2 meV, which is four spacings of the lower half of the modes. The modes have Bose–Einstein statistics, and the structure is frozen at every temperature. Anharmonicity, the long free paths of sound waves, any electrons' heat and a film's interfaces are left out.", "known_error": "It usually reads low, and it failed its check on films. For about 55 bulk oxide glasses at room temperature, it gave a median 0.8 of the measured value, and 0.65 to 1.1 for eight in ten. About a quarter of those were measured as diffusivities, which we multiplied by our own heat capacities. For 19 oxide and nitride films the median was 0.8 too, but that range was 0.5 to 1.6, and it predicted the changes between one laboratory's films no better than assuming none. In–Zn and In–Ga–Zn oxides read 0.45 to 0.75, and no oxide of Hf or Zr could be checked. Other temperatures are nearly unchecked, and the cold values can be much lower still, as Si₃N₄'s was at 100 K.", "at_300_k_w_per_m_k": 0.76, "along_x_y_and_z_at_300_k_w_per_m_k": [0.78, 0.747, 0.753], "by_temperature_w_per_m_k": {"100 K": 0.357, "150 K": 0.498, "200 K": 0.611, "250 K": 0.697, "300 K": 0.76, "400 K": 0.841, "500 K": 0.888, "600 K": 0.916}}, "dielectric_response": {"method": "Perturbation theory in r²SCAN+rVV10 by our DFT code, on a shifted 2×2×2 mesh, with the ions' part from the harmonic modes at Γ. One soft mode can dominate that part in a cell.", "known_error": "These weren't themselves checked against measurements. In 356 oxide cells both constants were a median 2% above those of a method in VASP, whose static constant erred by about 25% against measured oxides. That one was 1.6 to 1.8 times too high for five of nine films with much La or Zr, and only 0.4 to 0.6 of the four highest measured constants, those of Nb₂O₅, SrTa₂O₆, LaLuO₃ and a bismuth borate.", "electronic_dielectric_constant": 3.9, "static_dielectric_constant": 17.4, "mean_born_charges_e": {"Al": 2.97, "Hf": 4.94, "O": -2.29, "Ta": 5.1}}, "run_times": ["r²SCAN+rVV10 relaxation, perturbation theory with a field and Allen–Feldman sums in our DFT code (100 atoms): 687 s on 16 vCPUs (AMD EPYC)."]}